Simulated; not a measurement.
{"material": "amorphous Zn₀.₈Si₀.₂O₁.₂ on GaN", "family": "amorphous insulators on GaN and silicon carbide", "design": {"channel": "GaN", "host": "Zn", "guest": "Si", "share": 0.2, "nitrogen": 0}, "what": "one periodic stack of amorphous Zn₀.₈Si₀.₂O₁.₂ and GaN(0001), with two interfaces", "formula": "Ga120Zn52H18N120O87Si13", "method": "Quenched from the melt with the learned potential PET-MAD, and partly relaxed in r²SCAN with the channel's inner planes held. The barriers use this stack's line-up, HSE06 edges for the channel, and dielectric-dependent PBE0 edges for the vibrating glass. The channel is two mirrored halves, whose backs are capped with hydrogen and face each other across a gap.", "check_against_measurements": {"summary": "Barriers for holes were compared with 18 photoemission values from three groups, mostly of simple oxides on GaN. A change of insulator within one group's values was 0.63 eV off, against 1.03 eV for predicting no change, but among the metal oxides alone it was hardly better than predicting no change. Barriers for electrons failed the same check (1.6 eV off, no better than no change), and oxynitrides, the interface's own dipole and the other properties are unchecked.", "properties": {"barrier for holes": {"bar": "missed, with an error in a change of 0.63 eV, where 0.5 was allowed and predicting no change gives 1.03", "least_change_taken_as_resolved": "0.65 eV"}}, "failed": {"barrier for electrons": "an error in a change of 1.63 eV, against a bar of 0.50 and 1.60 for predicting no change"}}, "known_limit": "Against 12 measured cases on GaN and SiC, ten of this method's conduction edges were within about 0.8 eV, as often high as low. MgO's was about 3 eV too low, and that of an oxide of Al and Ti 1.5 eV too high. So a change in the barrier for electrons between insulators was no better than predicting none.", "caveats": ["By our own rule, a cell is partly crystallised if its cations' strongest Bragg peak is over half a perfect crystal's. Glassy ones have 0.15 to 0.4 of it, and some lie between.", "The hybrid's gaps of these glasses can miss those of real films by about 2 eV either way. Silica's is 9.9 eV against a measured 8.9 (Afanas'ev and Stesmans, 2000), and MgO's barriers on GaN are 2.3 eV for holes and 0.1 for electrons, against a measured 1.2 and 2.8 (Supardan and colleagues, 2019)."], "against_photoemission": "This very pair wasn't compared. In the check's ZnO on GaN, the barrier for holes is 0.71 eV below one group's measured value. This design may miss by another amount.", "quench_ps": 14.7, "partly_crystallised": false, "strongest_bragg_peak_of_the_cations": 0.19, "barriers_ev": {"electrons": 0.756, "holes": 0.486}, "r2scan_gap_at_one_k_point_ev": 1.368, "largest_force_left_ev_angstrom": 0.072, "structure_from_learned_potential": {"lattice_angstrom": [[9.567, 5.524, 0.0], [-9.567, 5.524, 0.0], [0.0, 0.0, 49.139]], "sites_fractional": [["Ga", 0.0001, 0.5002, 0.5682], ["Ga", 0.1643, 0.8338, 0.5723], ["Ga", 0.0008, 0.0013, 0.5709], ["Ga", 0.1671, 0.3335, 0.5686], ["Ga", 0.3324, 0.6654, 0.5707], ["Ga", 0.3318, 0.1664, 0.5693], ["Ga", 0.5019, 0.4994, 0.5723], ["Ga", 0.6681, 0.8306, 0.5694], ["Ga", 0.5018, 0.0019, 0.5708], ["Ga", 0.6681, 0.3325, 0.5695], ["Ga", 0.8329, 0.6615, 0.5719], ["Ga", 0.8373, 0.1702, 0.5712], ["N", 0.1676, 0.6688, 0.558], ["N", 0.3326, 0.9993, 0.5584], ["N", 0.1657, 0.1654, 0.5564], ["N", 0.3365, 0.5012, 0.5582], ["N", 0.4992, 0.8322, 0.558], ["N", 0.5008, 0.333, 0.5581], ["N", 0.6684, 0.6629, 0.5582], ["N", 0.8351, 0.0011, 0.558], ["N", 0.6681, 0.1667, 0.5577], ["N", 0.8331, 0.4993, 0.5567], ["N", 0.9968, 0.8313, 0.5591], ["N", 0.0015, 0.3347, 0.557], ["Ga", 0.1674, 0.6676, 0.5181], ["Ga", 0.3332, 0.9996, 0.5183], ["Ga", 0.1662, 0.166, 0.5174], ["Ga", 0.3345, 0.5006, 0.5182], ["Ga", 0.4998, 0.8333, 0.5182], ["Ga", 0.5001, 0.3337, 0.5182], ["Ga", 0.6671, 0.6657, 0.5183], ["Ga", 0.834, 0.0005, 0.5182], ["Ga", 0.6669, 0.1664, 0.518], ["Ga", 0.833, 0.5003, 0.5175], ["Ga", 0.9995, 0.8329, 0.5187], ["Ga", 0.9997, 0.3329, 0.5175], ["N", 0.0, 0.5, 0.5051], ["N", 0.1667, 0.8333, 0.5051], ["N", 0.0, 0.0, 0.5051], ["N", 0.1667, 0.3333, 0.5051], ["N", 0.3333, 0.6667, 0.5051], ["N", 0.3333, 0.1667, 0.5051], ["N", 0.5, 0.5, 0.5051], ["N", 0.6667, 0.8333, 0.5051], ["N", 0.5, 0.0, 0.5051], ["N", 0.6667, 0.3333, 0.5051], ["N", 0.8333, 0.6667, 0.5051], ["N", 0.8333, 0.1667, 0.5051], ["Ga", 0.0, 0.5, 0.4653], ["Ga", 0.1667, 0.8333, 0.4653], ["Ga", 0.0, 0.0, 0.4653], ["Ga", 0.1667, 0.3333, 0.4653], ["Ga", 0.3333, 0.6667, 0.4653], ["Ga", 0.3333, 0.1667, 0.4653], ["Ga", 0.5, 0.5, 0.4653], ["Ga", 0.6667, 0.8333, 0.4653], ["Ga", 0.5, 0.0, 0.4653], ["Ga", 0.6667, 0.3333, 0.4653], ["Ga", 0.8333, 0.6667, 0.4653], ["Ga", 0.8333, 0.1667, 0.4653], ["N", 0.1667, 0.6667, 0.4523], ["N", 0.3333, 1.0, 0.4523], ["N", 0.1667, 0.1667, 0.4523], ["N", 0.3333, 0.5, 0.4523], ["N", 0.5, 0.8333, 0.4523], ["N", 0.5, 0.3333, 0.4523], ["N", 0.6667, 0.6667, 0.4523], ["N", 0.8333, 1.0, 0.4523], ["N", 0.6667, 0.1667, 0.4523], ["N", 0.8333, 0.5, 0.4523], ["N", 0.0, 0.8333, 0.4523], ["N", 1.0, 0.3333, 0.4523], ["Ga", 0.1667, 0.6667, 0.4124], ["Ga", 0.3333, 1.0, 0.4124], ["Ga", 0.1667, 0.1667, 0.4124], ["Ga", 0.3333, 0.5, 0.4124], ["Ga", 0.5, 0.8333, 0.4124], ["Ga", 0.5, 0.3333, 0.4124], ["Ga", 0.6667, 0.6667, 0.4124], ["Ga", 0.8333, 1.0, 0.4124], ["Ga", 0.6667, 0.1667, 0.4124], ["Ga", 0.8333, 0.5, 0.4124], ["Ga", 0.0, 0.8333, 0.4124], ["Ga", 1.0, 0.3333, 0.4124], ["N", 0.0, 0.5, 0.3994], ["N", 0.1667, 0.8333, 0.3994], ["N", 0.0, 0.0, 0.3994], ["N", 0.1667, 0.3333, 0.3994], ["N", 0.3333, 0.6667, 0.3994], ["N", 0.3333, 0.1667, 0.3994], ["N", 0.5, 0.5, 0.3994], ["N", 0.6667, 0.8333, 0.3994], ["N", 0.5, 0.0, 0.3994], ["N", 0.6667, 0.3333, 0.3994], ["N", 0.8333, 0.6667, 0.3994], ["N", 0.8333, 0.1667, 0.3994], ["Ga", 0.0, 0.5, 0.3596], ["Ga", 0.1667, 0.8333, 0.3596], ["Ga", 0.0, 0.0, 0.3596], ["Ga", 0.1667, 0.3333, 0.3596], ["Ga", 0.3333, 0.6667, 0.3596], ["Ga", 0.3333, 0.1667, 0.3596], ["Ga", 0.5, 0.5, 0.3596], ["Ga", 0.6667, 0.8333, 0.3596], ["Ga", 0.5, 0.0, 0.3596], ["Ga", 0.6667, 0.3333, 0.3596], ["Ga", 0.8333, 0.6667, 0.3596], ["Ga", 0.8333, 0.1667, 0.3596], ["N", 0.1667, 0.6667, 0.3465], ["N", 0.3333, 1.0, 0.3465], ["N", 0.1667, 0.1667, 0.3465], ["N", 0.3333, 0.5, 0.3465], ["N", 0.5, 0.8333, 0.3465], ["N", 0.5, 0.3333, 0.3465], ["N", 0.6667, 0.6667, 0.3465], ["N", 0.8333, 1.0, 0.3465], ["N", 0.6667, 0.1667, 0.3465], ["N", 0.8333, 0.5, 0.3465], ["N", 0.0, 0.8333, 0.3465], ["N", 1.0, 0.3333, 0.3465], ["H", 0.3333, 1.0, 0.3258], ["H", 0.1667, 0.1667, 0.3258], ["H", 0.3333, 0.5, 0.3258], ["H", 0.5, 0.8333, 0.3258], ["H", 0.6667, 0.6667, 0.3258], ["H", 0.6667, 0.1667, 0.3258], ["H", 0.8333, 0.5, 0.3258], ["H", 0.0, 0.8333, 0.3258], ["H", 1.0, 0.3333, 0.3258], ["Ga", 0.0017, 0.5013, 0.0022], ["Ga", 0.1624, 0.8319, 0.9972], ["Ga", 0.0036, 0.0029, 0.9996], ["Ga", 0.1678, 0.3396, 0.9992], ["Ga", 0.3342, 0.67, 0.9997], ["Ga", 0.3344, 0.1687, 0.9987], ["Ga", 0.4967, 0.5037, 0.9976], ["Ga", 0.6702, 0.8356, 0.0021], ["Ga", 0.5003, 0.0004, 0.0011], ["Ga", 0.6685, 0.3387, 0.0013], ["Ga", 0.8325, 0.6675, 0.0019], ["Ga", 0.8353, 0.169, 0.9999], ["N", 0.1671, 0.6706, 0.0126], ["N", 0.3304, 0.9988, 0.0119], ["N", 0.169, 0.1714, 0.0122], ["N", 0.3329, 0.5034, 0.0129], ["N", 0.5013, 0.8352, 0.0136], ["N", 0.4999, 0.3369, 0.0117], ["N", 0.6654, 0.6652, 0.0133], ["N", 0.8384, 0.0045, 0.0134], ["N", 0.6672, 0.1698, 0.0128], ["N", 0.8349, 0.5022, 0.0144], ["N", 0.0005, 0.8351, 0.0124], ["N", 0.0005, 0.3345, 0.0132], ["Ga", 0.1675, 0.6682, 0.0526], ["Ga", 0.3323, 0.9997, 0.0522], ["Ga", 0.1672, 0.1676, 0.0522], ["Ga", 0.3335, 0.5004, 0.0525], ["Ga", 0.4998, 0.8332, 0.0531], ["Ga", 0.4994, 0.334, 0.0522], ["Ga", 0.6658, 0.6656, 0.053], ["Ga", 0.8346, 0.0009, 0.053], ["Ga", 0.667, 0.167, 0.0529], ["Ga", 0.8335, 0.5001, 0.0537], ["Ga", 0.0009, 0.8341, 0.0526], ["Ga", 0.0005, 0.3331, 0.053], ["N", 0.0, 0.5, 0.0659], ["N", 0.1667, 0.8333, 0.0659], ["N", 0.0, 0.0, 0.0659], ["N", 0.1667, 0.3333, 0.0659], ["N", 0.3333, 0.6667, 0.0659], ["N", 0.3333, 0.1667, 0.0659], ["N", 0.5, 0.5, 0.0659], ["N", 0.6667, 0.8333, 0.0659], ["N", 0.5, 0.0, 0.0659], ["N", 0.6667, 0.3333, 0.0659], ["N", 0.8333, 0.6667, 0.0659], ["N", 0.8333, 0.1667, 0.0659], ["Ga", 0.0, 0.5, 0.1057], ["Ga", 0.1667, 0.8333, 0.1057], ["Ga", 0.0, 0.0, 0.1057], ["Ga", 0.1667, 0.3333, 0.1057], ["Ga", 0.3333, 0.6667, 0.1057], ["Ga", 0.3333, 0.1667, 0.1057], ["Ga", 0.5, 0.5, 0.1057], ["Ga", 0.6667, 0.8333, 0.1057], ["Ga", 0.5, 0.0, 0.1057], ["Ga", 0.6667, 0.3333, 0.1057], ["Ga", 0.8333, 0.6667, 0.1057], ["Ga", 0.8333, 0.1667, 0.1057], ["N", 0.1667, 0.6667, 0.1187], ["N", 0.3333, 1.0, 0.1187], ["N", 0.1667, 0.1667, 0.1187], ["N", 0.3333, 0.5, 0.1187], ["N", 0.5, 0.8333, 0.1187], ["N", 0.5, 0.3333, 0.1187], ["N", 0.6667, 0.6667, 0.1187], ["N", 0.8333, 1.0, 0.1187], ["N", 0.6667, 0.1667, 0.1187], ["N", 0.8333, 0.5, 0.1187], ["N", 0.0, 0.8333, 0.1187], ["N", 1.0, 0.3333, 0.1187], ["Ga", 0.1667, 0.6667, 0.1586], ["Ga", 0.3333, 1.0, 0.1586], ["Ga", 0.1667, 0.1667, 0.1586], ["Ga", 0.3333, 0.5, 0.1586], ["Ga", 0.5, 0.8333, 0.1586], ["Ga", 0.5, 0.3333, 0.1586], ["Ga", 0.6667, 0.6667, 0.1586], ["Ga", 0.8333, 1.0, 0.1586], ["Ga", 0.6667, 0.1667, 0.1586], ["Ga", 0.8333, 0.5, 0.1586], ["Ga", 0.0, 0.8333, 0.1586], ["Ga", 1.0, 0.3333, 0.1586], ["N", 0.0, 0.5, 0.1716], ["N", 0.1667, 0.8333, 0.1716], ["N", 0.0, 0.0, 0.1716], ["N", 0.1667, 0.3333, 0.1716], ["N", 0.3333, 0.6667, 0.1716], ["N", 0.3333, 0.1667, 0.1716], ["N", 0.5, 0.5, 0.1716], ["N", 0.6667, 0.8333, 0.1716], ["N", 0.5, 0.0, 0.1716], ["N", 0.6667, 0.3333, 0.1716], ["N", 0.8333, 0.6667, 0.1716], ["N", 0.8333, 0.1667, 0.1716], ["Ga", 0.0, 0.5, 0.2114], ["Ga", 0.1667, 0.8333, 0.2114], ["Ga", 0.0, 0.0, 0.2114], ["Ga", 0.1667, 0.3333, 0.2114], ["Ga", 0.3333, 0.6667, 0.2114], ["Ga", 0.3333, 0.1667, 0.2114], ["Ga", 0.5, 0.5, 0.2114], ["Ga", 0.6667, 0.8333, 0.2114], ["Ga", 0.5, 0.0, 0.2114], ["Ga", 0.6667, 0.3333, 0.2114], ["Ga", 0.8333, 0.6667, 0.2114], ["Ga", 0.8333, 0.1667, 0.2114], ["N", 0.1667, 0.6667, 0.2244], ["N", 0.3333, 1.0, 0.2244], ["N", 0.1667, 0.1667, 0.2244], ["N", 0.3333, 0.5, 0.2244], ["N", 0.5, 0.8333, 0.2244], ["N", 0.5, 0.3333, 0.2244], ["N", 0.6667, 0.6667, 0.2244], ["N", 0.8333, 1.0, 0.2244], ["N", 0.6667, 0.1667, 0.2244], ["N", 0.8333, 0.5, 0.2244], ["N", 0.0, 0.8333, 0.2244], ["N", 1.0, 0.3333, 0.2244], ["H", 0.3333, 1.0, 0.2452], ["H", 0.1667, 0.1667, 0.2452], ["H", 0.3333, 0.5, 0.2452], ["H", 0.5, 0.8333, 0.2452], ["H", 0.6667, 0.6667, 0.2452], ["H", 0.6667, 0.1667, 0.2452], ["H", 0.8333, 0.5, 0.2452], ["H", 0.0, 0.8333, 0.2452], ["H", 1.0, 0.3333, 0.2452], ["O", 0.7407, 0.4012, 0.8761], ["O", 0.4139, 0.6447, 0.7206], ["O", 0.5877, 0.5452, 0.8418], ["O", 0.3728, 0.1381, 0.8868], ["O", 0.8407, 0.4624, 0.8232], ["O", 0.1127, 0.743, 0.8132], ["O", 0.0524, 0.3638, 0.6552], ["O", 0.8822, 0.5302, 0.9208], ["Zn", 0.0264, 0.8833, 0.9329], ["O", 0.8396, 0.6305, 0.6105], ["Zn", 0.3718, 0.0397, 0.8247], ["Zn", 0.5945, 0.9493, 0.7953], ["O", 0.641, 0.5736, 0.6941], ["Zn", 0.8417, 0.0055, 0.9482], ["Zn", 0.0345, 0.2245, 0.8826], ["Zn", 0.6687, 0.1776, 0.949], ["O", 0.9501, 0.8123, 0.7196], ["O", 0.984, 0.6193, 0.7629], ["Zn", 0.0073, 0.5543, 0.7979], ["Si", 0.62, 0.489, 0.7223], ["Si", 0.24, 0.8125, 0.6741], ["O", 0.7067, 0.3621, 0.9627], ["Zn", 0.8121, 0.7798, 0.6931], ["O", 0.8829, 0.8092, 0.6561], ["O", 0.4198, 0.9153, 0.807], ["O", 0.1687, 0.3521, 0.9613], ["O", 0.165, 0.8321, 0.6096], ["O", 0.7498, 0.1627, 0.8648], ["Zn", 0.2915, 0.7715, 0.8316], ["O", 0.1806, 0.0073, 0.8183], ["O", 0.7026, 0.3959, 0.7225], ["Zn", 0.1907, 0.4363, 0.8265], ["Zn", 0.1381, 0.9094, 0.7148], ["Zn", 0.8883, 0.7158, 0.7533], ["Zn", 0.0416, 0.8543, 0.6349], ["Si", 0.8351, 0.4848, 0.62], ["O", 0.3383, 0.6884, 0.9623], ["O", 0.4914, 0.5241, 0.9608], ["Zn", 0.2092, 0.7123, 0.9362], ["Zn", 0.1399, 0.5306, 0.6293], ["O", 0.2835, 0.1008, 0.7118], ["O", 0.6933, 0.074, 0.6564], ["O", 0.8291, 0.6385, 0.9637], ["O", 0.1353, 0.1917, 0.9102], ["O", 0.7121, 0.8767, 0.7087], ["O", 0.4541, 0.3706, 0.7248], ["Zn", 0.696, 0.2805, 0.8083], ["Zn", 0.8212, 0.891, 0.7964], ["O", 0.3237, 0.4776, 0.6602], ["O", 0.3179, 0.1912, 0.6069], ["Zn", 0.5928, 0.7389, 0.7402], ["O", 0.6819, 0.8408, 0.965], ["O", 0.1801, 0.9188, 0.6671], ["Zn", 0.3442, 0.5251, 0.9379], ["Zn", 0.3348, 0.8398, 0.6216], ["Zn", 0.8559, 0.2492, 0.6427], ["O", 0.7537, 0.3061, 0.7663], ["O", 0.6816, 0.7807, 0.8731], ["Zn", 0.2419, 0.5306, 0.8807], ["O", 0.8744, 0.6672, 0.8756], ["Zn", 0.7653, 0.031, 0.7362], ["Si", 0.271, 0.9612, 0.8883], ["O", 0.843, 0.4357, 0.651], ["O", 0.5671, 0.731, 0.6573], ["O", 0.9539, 0.1668, 0.7504], ["Zn", 0.5023, 0.3384, 0.6264], ["O", 0.9747, 0.4883, 0.6061], ["O", 0.9889, 0.8707, 0.7802], ["Zn", 0.6268, 0.9047, 0.678], ["O", 0.2316, 0.7927, 0.7069], ["O", 0.6839, 0.891, 0.7662], ["O", 0.915, 0.2694, 0.908], ["O", 0.6763, 0.608, 0.7463], ["O", 0.0752, 0.4241, 0.7965], ["Zn", 0.0483, 0.2996, 0.7243], ["O", 0.4705, 0.2195, 0.656], ["Zn", 0.4399, 0.6066, 0.6295], ["Si", 0.1716, 0.1819, 0.6171], ["Si", 0.7611, 0.1546, 0.8977], ["O", 0.1598, 0.3134, 0.6059], ["O", 0.3357, 0.6291, 0.8445], ["Si", 0.6512, 0.2414, 0.7399], ["O", 0.8327, 0.1623, 0.6079], ["O", 0.1084, 0.9188, 0.8956], ["O", 0.1907, 0.5487, 0.918], ["Zn", 0.9881, 0.4968, 0.6789], ["Zn", 0.1783, 0.1898, 0.9473], ["O", 0.1522, 0.8309, 0.9585], ["O", 0.1793, 0.2011, 0.6506], ["Zn", 0.9288, 0.2361, 0.7882], ["O", 0.7433, 0.0036, 0.9074], ["Zn", 0.4508, 0.3553, 0.833], ["O", 0.2663, 0.3141, 0.8352], ["O", 0.6733, 0.8649, 0.8212], ["O", 0.0113, 0.009, 0.9612], ["O", 0.3972, 0.8831, 0.6609], ["Zn", 0.1095, 0.1304, 0.8307], ["O", 0.9593, 0.0557, 0.8594], ["O", 0.0675, 0.3908, 0.8603], ["O", 0.665, 0.8212, 0.6064], ["O", 0.5058, 0.9975, 0.6084], ["O", 0.8244, 0.8343, 0.9204], ["Zn", 0.3414, 0.0081, 0.9466], ["Zn", 0.5313, 0.0927, 0.6525], ["Si", 0.8472, 0.5076, 0.9529], ["O", 0.3684, 0.4634, 0.8958], ["O", 0.9138, 0.801, 0.8287], ["Zn", 0.8898, 0.3826, 0.8551], ["Si", 0.0549, 0.8514, 0.81], ["Zn", 0.5697, 0.2189, 0.8735], ["O", 0.688, 0.1431, 0.7222], ["O", 0.5107, 0.5005, 0.6101], ["Zn", 0.4737, 0.5931, 0.6878], ["O", 0.0438, 0.0273, 0.6086], ["Zn", 0.6661, 0.6548, 0.9437], ["Si", 0.7876, 0.5364, 0.8956], ["Si", 0.1785, 0.3368, 0.6669], ["O", 0.0407, 0.4725, 0.7151], ["O", 0.7504, 0.1402, 0.8078], ["O", 0.1436, 0.6579, 0.6599], ["O", 0.4879, 0.1776, 0.7477], ["O", 0.9732, 0.0914, 0.8019], ["Zn", 0.5159, 0.8377, 0.949], ["Zn", 0.6748, 0.9871, 0.6199], ["O", 0.3133, 0.6539, 0.6093], ["Zn", 0.7902, 0.5965, 0.8386], ["O", 0.2986, 0.9101, 0.8595], ["O", 0.3259, 0.159, 0.961], ["O", 0.5068, 0.0041, 0.9627], ["Zn", 0.0359, 0.3787, 0.9378], ["O", 0.634, 0.1674, 0.9106], ["O", 0.5469, 0.7444, 0.9183], ["O", 0.9844, 0.5018, 0.964], ["Zn", 0.9024, 0.459, 0.7429], ["O", 0.6855, 0.3573, 0.6077], ["Si", 0.697, 0.8382, 0.9035], ["Zn", 0.943, 0.8711, 0.8695], ["Zn", 0.5533, 0.5681, 0.8816], ["Zn", 0.2391, 0.6305, 0.7204], ["Zn", 0.3136, 0.2704, 0.894], ["Zn", 0.0723, 0.0912, 0.7695], ["Zn", 0.7979, 0.049, 0.839], ["Si", 0.3654, 0.2102, 0.7371], ["O", 0.1598, 0.29, 0.6976], ["Zn", 0.7274, 0.7464, 0.6347], ["O", 0.3209, 0.9014, 0.9141], ["O", 0.5257, 0.2306, 0.8319], ["O", 0.6552, 0.5349, 0.91], ["O", 0.2591, 0.1913, 0.7603], ["Zn", 0.2939, 0.1276, 0.6733], ["O", 0.8329, 0.1682, 0.962], ["Zn", 0.5401, 0.705, 0.8398]]}, "structure_after_r2scan": {"lattice_angstrom": [[9.567, 5.524, 0.0], [-9.567, 5.524, 0.0], [0.0, 0.0, 49.139]], "sites_fractional": [["Ga", 0.0006, 0.4993, 0.5686], ["Ga", 0.1645, 0.8327, 0.5728], ["Ga", 0.0011, 0.0003, 0.5711], ["Ga", 0.1673, 0.3325, 0.569], ["Ga", 0.3327, 0.6644, 0.5711], ["Ga", 0.332, 0.1656, 0.5696], ["Ga", 0.5023, 0.4984, 0.5726], ["Ga", 0.6686, 0.8298, 0.57], ["Ga", 0.5017, 0.0011, 0.5713], ["Ga", 0.6688, 0.3321, 0.57], ["Ga", 0.8337, 0.6608, 0.5724], ["Ga", 0.8374, 0.1691, 0.5717], ["N", 0.1679, 0.6679, 0.5581], ["N", 0.3326, 0.9985, 0.5586], ["N", 0.166, 0.1647, 0.5565], ["N", 0.3368, 0.5003, 0.5583], ["N", 0.4998, 0.8316, 0.5583], ["N", 0.5013, 0.3322, 0.5583], ["N", 0.6692, 0.6623, 0.5584], ["N", 0.8355, 0.0003, 0.5582], ["N", 0.6683, 0.1663, 0.5579], ["N", 0.8338, 0.4988, 0.5569], ["N", 0.9974, 0.8306, 0.5593], ["N", 0.0017, 0.3338, 0.5572], ["Ga", 0.1674, 0.6676, 0.5183], ["Ga", 0.3332, 0.9995, 0.5186], ["Ga", 0.1662, 0.166, 0.5175], ["Ga", 0.3345, 0.5005, 0.5184], ["Ga", 0.4998, 0.8332, 0.5184], ["Ga", 0.5003, 0.3337, 0.5184], ["Ga", 0.6673, 0.6657, 0.5186], ["Ga", 0.8341, 0.0005, 0.5184], ["Ga", 0.6669, 0.1665, 0.5183], ["Ga", 0.8331, 0.5003, 0.5177], ["Ga", 0.9995, 0.8328, 0.5189], ["Ga", 0.9997, 0.3328, 0.5177], ["N", 0.0, 0.5, 0.5051], ["N", 0.1667, 0.8333, 0.5051], ["N", 0.0, 0.0, 0.5051], ["N", 0.1667, 0.3333, 0.5051], ["N", 0.3333, 0.6667, 0.5051], ["N", 0.3333, 0.1667, 0.5051], ["N", 0.5, 0.5, 0.5051], ["N", 0.6667, 0.8333, 0.5051], ["N", 0.5, 0.0, 0.5051], ["N", 0.6667, 0.3333, 0.5051], ["N", 0.8333, 0.6667, 0.5051], ["N", 0.8333, 0.1667, 0.5051], ["Ga", 0.0, 0.5, 0.4653], ["Ga", 0.1667, 0.8333, 0.4653], ["Ga", 0.0, 0.0, 0.4653], ["Ga", 0.1667, 0.3333, 0.4653], ["Ga", 0.3333, 0.6667, 0.4653], ["Ga", 0.3333, 0.1667, 0.4653], ["Ga", 0.5, 0.5, 0.4653], ["Ga", 0.6667, 0.8333, 0.4653], ["Ga", 0.5, 0.0, 0.4653], ["Ga", 0.6667, 0.3333, 0.4653], ["Ga", 0.8333, 0.6667, 0.4653], ["Ga", 0.8333, 0.1667, 0.4653], ["N", 0.1667, 0.6667, 0.4523], ["N", 0.3333, 1.0, 0.4523], ["N", 0.1667, 0.1667, 0.4523], ["N", 0.3333, 0.5, 0.4523], ["N", 0.5, 0.8333, 0.4523], ["N", 0.5, 0.3333, 0.4523], ["N", 0.6667, 0.6667, 0.4523], ["N", 0.8333, 1.0, 0.4523], ["N", 0.6667, 0.1667, 0.4523], ["N", 0.8333, 0.5, 0.4523], ["N", 0.0, 0.8333, 0.4523], ["N", 1.0, 0.3333, 0.4523], ["Ga", 0.1667, 0.6667, 0.4124], ["Ga", 0.3333, 1.0, 0.4124], ["Ga", 0.1667, 0.1667, 0.4124], ["Ga", 0.3333, 0.5, 0.4124], ["Ga", 0.5, 0.8333, 0.4124], ["Ga", 0.5, 0.3333, 0.4124], ["Ga", 0.6667, 0.6667, 0.4124], ["Ga", 0.8333, 1.0, 0.4124], ["Ga", 0.6667, 0.1667, 0.4124], ["Ga", 0.8333, 0.5, 0.4124], ["Ga", 0.0, 0.8333, 0.4124], ["Ga", 1.0, 0.3333, 0.4124], ["N", 0.0, 0.5, 0.3994], ["N", 0.1667, 0.8333, 0.3994], ["N", 0.0, 0.0, 0.3994], ["N", 0.1667, 0.3333, 0.3994], ["N", 0.3333, 0.6667, 0.3994], ["N", 0.3333, 0.1667, 0.3994], ["N", 0.5, 0.5, 0.3994], ["N", 0.6667, 0.8333, 0.3994], ["N", 0.5, 0.0, 0.3994], ["N", 0.6667, 0.3333, 0.3994], ["N", 0.8333, 0.6667, 0.3994], ["N", 0.8333, 0.1667, 0.3994], ["Ga", 0.0, 0.5, 0.3596], ["Ga", 0.1667, 0.8333, 0.3596], ["Ga", 0.0, 0.0, 0.3596], ["Ga", 0.1667, 0.3333, 0.3596], ["Ga", 0.3333, 0.6667, 0.3596], ["Ga", 0.3333, 0.1667, 0.3596], ["Ga", 0.5, 0.5, 0.3596], ["Ga", 0.6667, 0.8333, 0.3596], ["Ga", 0.5, 0.0, 0.3596], ["Ga", 0.6667, 0.3333, 0.3596], ["Ga", 0.8333, 0.6667, 0.3596], ["Ga", 0.8333, 0.1667, 0.3596], ["N", 0.1667, 0.6667, 0.3465], ["N", 0.3333, 1.0, 0.3465], ["N", 0.1667, 0.1667, 0.3465], ["N", 0.3333, 0.5, 0.3465], ["N", 0.5, 0.8333, 0.3465], ["N", 0.5, 0.3333, 0.3465], ["N", 0.6667, 0.6667, 0.3465], ["N", 0.8333, 1.0, 0.3465], ["N", 0.6667, 0.1667, 0.3465], ["N", 0.8333, 0.5, 0.3465], ["N", 0.0, 0.8333, 0.3465], ["N", 1.0, 0.3333, 0.3465], ["H", 0.3333, 1.0, 0.3258], ["H", 0.1667, 0.1667, 0.3258], ["H", 0.3333, 0.5, 0.3258], ["H", 0.5, 0.8333, 0.3258], ["H", 0.6667, 0.6667, 0.3258], ["H", 0.6667, 0.1667, 0.3258], ["H", 0.8333, 0.5, 0.3258], ["H", 0.0, 0.8333, 0.3258], ["H", 1.0, 0.3333, 0.3258], ["Ga", 0.0003, 0.5006, 0.0022], ["Ga", 0.1613, 0.8314, 0.9973], ["Ga", 0.0022, 0.0021, 0.9992], ["Ga", 0.1664, 0.3382, 0.9989], ["Ga", 0.3324, 0.6688, 0.9997], ["Ga", 0.3328, 0.1676, 0.9986], ["Ga", 0.4951, 0.5028, 0.998], ["Ga", 0.6689, 0.8349, 0.0021], ["Ga", 0.4984, 0.9992, 0.0012], ["Ga", 0.6672, 0.3375, 0.0016], ["Ga", 0.8314, 0.6666, 0.0018], ["Ga", 0.8338, 0.1678, 0.0], ["N", 0.1658, 0.6698, 0.0128], ["N", 0.3292, 0.9982, 0.0121], ["N", 0.1677, 0.1705, 0.0122], ["N", 0.331, 0.5022, 0.013], ["N", 0.5001, 0.8342, 0.0137], ["N", 0.4987, 0.3358, 0.0119], ["N", 0.6647, 0.6647, 0.0134], ["N", 0.8375, 0.0037, 0.0135], ["N", 0.6659, 0.1687, 0.013], ["N", 0.8337, 0.5014, 0.0146], ["N", 0.9992, 0.8346, 0.0124], ["N", 0.9996, 0.3339, 0.0133], ["Ga", 0.1673, 0.6681, 0.0525], ["Ga", 0.3321, 0.9996, 0.0521], ["Ga", 0.1669, 0.1676, 0.0521], ["Ga", 0.3331, 0.5002, 0.0524], ["Ga", 0.4996, 0.8331, 0.0531], ["Ga", 0.4992, 0.3339, 0.0522], ["Ga", 0.6657, 0.6656, 0.0529], ["Ga", 0.8346, 0.0008, 0.0529], ["Ga", 0.6668, 0.1668, 0.0528], ["Ga", 0.8335, 0.5002, 0.0537], ["Ga", 0.0007, 0.8341, 0.0524], ["Ga", 0.0005, 0.333, 0.0528], ["N", 0.0, 0.5, 0.0659], ["N", 0.1667, 0.8333, 0.0659], ["N", 0.0, 0.0, 0.0659], ["N", 0.1667, 0.3333, 0.0659], ["N", 0.3333, 0.6667, 0.0659], ["N", 0.3333, 0.1667, 0.0659], ["N", 0.5, 0.5, 0.0659], ["N", 0.6667, 0.8333, 0.0659], ["N", 0.5, 0.0, 0.0659], ["N", 0.6667, 0.3333, 0.0659], ["N", 0.8333, 0.6667, 0.0659], ["N", 0.8333, 0.1667, 0.0659], ["Ga", 0.0, 0.5, 0.1057], ["Ga", 0.1667, 0.8333, 0.1057], ["Ga", 0.0, 0.0, 0.1057], ["Ga", 0.1667, 0.3333, 0.1057], ["Ga", 0.3333, 0.6667, 0.1057], ["Ga", 0.3333, 0.1667, 0.1057], ["Ga", 0.5, 0.5, 0.1057], ["Ga", 0.6667, 0.8333, 0.1057], ["Ga", 0.5, 0.0, 0.1057], ["Ga", 0.6667, 0.3333, 0.1057], ["Ga", 0.8333, 0.6667, 0.1057], ["Ga", 0.8333, 0.1667, 0.1057], ["N", 0.1667, 0.6667, 0.1187], ["N", 0.3333, 1.0, 0.1187], ["N", 0.1667, 0.1667, 0.1187], ["N", 0.3333, 0.5, 0.1187], ["N", 0.5, 0.8333, 0.1187], ["N", 0.5, 0.3333, 0.1187], ["N", 0.6667, 0.6667, 0.1187], ["N", 0.8333, 1.0, 0.1187], ["N", 0.6667, 0.1667, 0.1187], ["N", 0.8333, 0.5, 0.1187], ["N", 0.0, 0.8333, 0.1187], ["N", 1.0, 0.3333, 0.1187], ["Ga", 0.1667, 0.6667, 0.1586], ["Ga", 0.3333, 1.0, 0.1586], ["Ga", 0.1667, 0.1667, 0.1586], ["Ga", 0.3333, 0.5, 0.1586], ["Ga", 0.5, 0.8333, 0.1586], ["Ga", 0.5, 0.3333, 0.1586], ["Ga", 0.6667, 0.6667, 0.1586], ["Ga", 0.8333, 1.0, 0.1586], ["Ga", 0.6667, 0.1667, 0.1586], ["Ga", 0.8333, 0.5, 0.1586], ["Ga", 0.0, 0.8333, 0.1586], ["Ga", 1.0, 0.3333, 0.1586], ["N", 0.0, 0.5, 0.1716], ["N", 0.1667, 0.8333, 0.1716], ["N", 0.0, 0.0, 0.1716], ["N", 0.1667, 0.3333, 0.1716], ["N", 0.3333, 0.6667, 0.1716], ["N", 0.3333, 0.1667, 0.1716], ["N", 0.5, 0.5, 0.1716], ["N", 0.6667, 0.8333, 0.1716], ["N", 0.5, 0.0, 0.1716], ["N", 0.6667, 0.3333, 0.1716], ["N", 0.8333, 0.6667, 0.1716], ["N", 0.8333, 0.1667, 0.1716], ["Ga", 0.0, 0.5, 0.2114], ["Ga", 0.1667, 0.8333, 0.2114], ["Ga", 0.0, 0.0, 0.2114], ["Ga", 0.1667, 0.3333, 0.2114], ["Ga", 0.3333, 0.6667, 0.2114], ["Ga", 0.3333, 0.1667, 0.2114], ["Ga", 0.5, 0.5, 0.2114], ["Ga", 0.6667, 0.8333, 0.2114], ["Ga", 0.5, 0.0, 0.2114], ["Ga", 0.6667, 0.3333, 0.2114], ["Ga", 0.8333, 0.6667, 0.2114], ["Ga", 0.8333, 0.1667, 0.2114], ["N", 0.1667, 0.6667, 0.2244], ["N", 0.3333, 1.0, 0.2244], ["N", 0.1667, 0.1667, 0.2244], ["N", 0.3333, 0.5, 0.2244], ["N", 0.5, 0.8333, 0.2244], ["N", 0.5, 0.3333, 0.2244], ["N", 0.6667, 0.6667, 0.2244], ["N", 0.8333, 1.0, 0.2244], ["N", 0.6667, 0.1667, 0.2244], ["N", 0.8333, 0.5, 0.2244], ["N", 0.0, 0.8333, 0.2244], ["N", 1.0, 0.3333, 0.2244], ["H", 0.3333, 1.0, 0.2452], ["H", 0.1667, 0.1667, 0.2452], ["H", 0.3333, 0.5, 0.2452], ["H", 0.5, 0.8333, 0.2452], ["H", 0.6667, 0.6667, 0.2452], ["H", 0.6667, 0.1667, 0.2452], ["H", 0.8333, 0.5, 0.2452], ["H", 0.0, 0.8333, 0.2452], ["H", 1.0, 0.3333, 0.2452], ["O", 0.726, 0.3863, 0.8769], ["O", 0.4115, 0.6377, 0.7211], ["O", 0.5731, 0.5299, 0.8426], ["O", 0.3576, 0.1268, 0.8861], ["O", 0.8275, 0.4476, 0.8236], ["O", 0.1005, 0.7271, 0.8144], ["O", 0.0521, 0.3595, 0.6557], ["O", 0.8724, 0.5197, 0.9208], ["Zn", 0.0226, 0.8841, 0.9325], ["O", 0.8446, 0.6307, 0.6108], ["Zn", 0.3608, 0.0241, 0.8249], ["Zn", 0.5843, 0.9353, 0.7955], ["O", 0.6382, 0.5654, 0.6947], ["Zn", 0.8386, 0.0038, 0.9477], ["Zn", 0.0138, 0.2085, 0.8836], ["Zn", 0.6656, 0.1751, 0.9491], ["O", 0.9484, 0.803, 0.7203], ["O", 0.9799, 0.6044, 0.7636], ["Zn", 0.9972, 0.5374, 0.799], ["Si", 0.6167, 0.4801, 0.7229], ["Si", 0.2416, 0.8084, 0.675], ["O", 0.7035, 0.3586, 0.9633], ["Zn", 0.8107, 0.7742, 0.6941], ["O", 0.8843, 0.8065, 0.657], ["O", 0.4086, 0.8997, 0.8072], ["O", 0.165, 0.3483, 0.9611], ["O", 0.1661, 0.8301, 0.61], ["O", 0.7362, 0.1499, 0.8653], ["Zn", 0.2804, 0.7558, 0.8321], ["O", 0.1689, 0.9918, 0.8197], ["O", 0.6969, 0.3853, 0.7231], ["Zn", 0.1782, 0.4178, 0.8296], ["Zn", 0.1361, 0.903, 0.7154], ["Zn", 0.8858, 0.7023, 0.7538], ["Zn", 0.0407, 0.8466, 0.6357], ["Si", 0.8376, 0.4842, 0.6205], ["O", 0.3346, 0.6866, 0.9626], ["O", 0.4876, 0.522, 0.9615], ["Zn", 0.2039, 0.7099, 0.9365], ["Zn", 0.1406, 0.5278, 0.6298], ["O", 0.2808, 0.0944, 0.7124], ["O", 0.6923, 0.0716, 0.6571], ["O", 0.825, 0.6344, 0.9639], ["O", 0.1232, 0.1775, 0.9096], ["O", 0.7094, 0.8704, 0.709], ["O", 0.4505, 0.3637, 0.7258], ["Zn", 0.6852, 0.2649, 0.8085], ["Zn", 0.8122, 0.8794, 0.7972], ["O", 0.3237, 0.4735, 0.6603], ["O", 0.3174, 0.1889, 0.6071], ["Zn", 0.5915, 0.7303, 0.7404], ["O", 0.6795, 0.8406, 0.9652], ["O", 0.181, 0.9137, 0.6677], ["Zn", 0.3395, 0.5205, 0.9377], ["Zn", 0.3357, 0.8374, 0.6225], ["Zn", 0.8554, 0.246, 0.6433], ["O", 0.7472, 0.2937, 0.7667], ["O", 0.6692, 0.767, 0.8737], ["Zn", 0.2292, 0.522, 0.882], ["O", 0.8628, 0.6528, 0.8755], ["Zn", 0.7604, 0.0226, 0.7372], ["Si", 0.2613, 0.9509, 0.8881], ["O", 0.8465, 0.4362, 0.6515], ["O", 0.5661, 0.7284, 0.658], ["O", 0.9497, 0.1563, 0.7511], ["Zn", 0.5017, 0.3369, 0.6269], ["O", 0.9763, 0.4865, 0.6064], ["O", 0.984, 0.8586, 0.7805], ["Zn", 0.62, 0.9007, 0.6792], ["O", 0.2311, 0.7872, 0.7077], ["O", 0.6794, 0.8803, 0.7668], ["O", 0.8985, 0.257, 0.9092], ["O", 0.6737, 0.598, 0.7471], ["O", 0.0669, 0.4074, 0.799], ["Zn", 0.0503, 0.2888, 0.7253], ["O", 0.469, 0.2173, 0.6564], ["Zn", 0.4408, 0.6043, 0.63], ["Si", 0.171, 0.1791, 0.6174], ["Si", 0.7454, 0.1427, 0.8982], ["O", 0.16, 0.3112, 0.6062], ["O", 0.3232, 0.613, 0.8456], ["Si", 0.644, 0.231, 0.7403], ["O", 0.8315, 0.1608, 0.6083], ["O", 0.0976, 0.9048, 0.8954], ["O", 0.1798, 0.5433, 0.9189], ["Zn", 0.9913, 0.4911, 0.6797], ["Zn", 0.1809, 0.1907, 0.9458], ["O", 0.1486, 0.8294, 0.959], ["O", 0.1787, 0.1974, 0.6508], ["Zn", 0.9218, 0.2207, 0.7894], ["O", 0.7304, 0.9928, 0.908], ["Zn", 0.4405, 0.3392, 0.8342], ["O", 0.2535, 0.29, 0.8433], ["O", 0.6607, 0.8504, 0.8218], ["O", 0.0085, 0.0079, 0.961], ["O", 0.3995, 0.8808, 0.6619], ["Zn", 0.0938, 0.1092, 0.8332], ["O", 0.9403, 0.0379, 0.8608], ["O", 0.0531, 0.3788, 0.8622], ["O", 0.6653, 0.8203, 0.607], ["O", 0.5048, 0.9961, 0.6089], ["O", 0.8171, 0.8275, 0.9204], ["Zn", 0.3385, 0.0068, 0.9461], ["Zn", 0.531, 0.0915, 0.653], ["Si", 0.8428, 0.5036, 0.9529], ["O", 0.3547, 0.454, 0.8969], ["O", 0.9005, 0.7867, 0.8287], ["Zn", 0.876, 0.3692, 0.8554], ["Si", 0.0442, 0.8365, 0.8106], ["Zn", 0.554, 0.2067, 0.874], ["O", 0.6768, 0.1291, 0.7229], ["O", 0.5106, 0.4983, 0.6103], ["Zn", 0.4728, 0.5882, 0.6883], ["O", 0.043, 0.0252, 0.6087], ["Zn", 0.6609, 0.6498, 0.9437], ["Si", 0.7757, 0.5237, 0.8958], ["Si", 0.1788, 0.3328, 0.6673], ["O", 0.0397, 0.4624, 0.7159], ["O", 0.7411, 0.1257, 0.8084], ["O", 0.1467, 0.654, 0.6606], ["O", 0.4821, 0.1709, 0.7489], ["O", 0.9679, 0.078, 0.8029], ["Zn", 0.5125, 0.8361, 0.9491], ["Zn", 0.6735, 0.9855, 0.6206], ["O", 0.3136, 0.6517, 0.6097], ["Zn", 0.7764, 0.5821, 0.8385], ["O", 0.2914, 0.8962, 0.86], ["O", 0.3233, 0.1567, 0.9612], ["O", 0.5028, 0.002, 0.9631], ["Zn", 0.0277, 0.3722, 0.9378], ["O", 0.6177, 0.1536, 0.9112], ["O", 0.5387, 0.7349, 0.9193], ["O", 0.9802, 0.499, 0.9643], ["Zn", 0.8993, 0.4436, 0.7437], ["O", 0.6875, 0.3575, 0.6082], ["Si", 0.687, 0.8282, 0.9038], ["Zn", 0.9261, 0.8537, 0.87], ["Zn", 0.5389, 0.5526, 0.8825], ["Zn", 0.2368, 0.6238, 0.7212], ["Zn", 0.2856, 0.2583, 0.8868], ["Zn", 0.0656, 0.0753, 0.7703], ["Zn", 0.7808, 0.0328, 0.84], ["Si", 0.3604, 0.2033, 0.7378], ["O", 0.1622, 0.2864, 0.698], ["Zn", 0.729, 0.752, 0.6361], ["O", 0.3139, 0.8958, 0.9144], ["O", 0.5142, 0.215, 0.8319], ["O", 0.6462, 0.5259, 0.9107], ["O", 0.2518, 0.1846, 0.7607], ["Zn", 0.2925, 0.1238, 0.674], ["O", 0.8299, 0.1659, 0.9624], ["Zn", 0.5277, 0.6896, 0.8402]]}, "definitions": "The barrier for holes is the channel's valence edge less the insulator's, and that for electrons is the insulator's conduction edge less the channel's. By our own rule, the glass's valence edge passes over one filled level for every 20 anions, which in oxides usually puts it 0.2 to 0.7 eV under the highest, and with nitrogen can put it further. Its conduction edge passes over up to as many empty levels that are spread over fewer than ten atoms.", "run_times": ["r²SCAN and HSE06 on the channel's crystal (4 atoms): 11 s on 16 vCPUs (Intel Xeon).", "melt, quench and vibrations of the glass with PET-MAD, 6 runs (132 atoms): 2,754 to 3,947 s each on 4 vCPUs (AMD EPYC).", "r²SCAN relaxation of the glass in the DFT code, 6 runs (132 atoms): 155 to 936 s each on 16 vCPUs (AMD EPYC, Intel Xeon).", "levels of the glass in the DFT code, once with HSE06 and twice with dielectric-dependent PBE0, 6 runs (132 atoms): 481 to 1,036 s each on 16 vCPUs (AMD EPYC, Intel Xeon).", "melt and quench of the insulator on the channel with PET-MAD, 10 runs (320 atoms): 1,332 to 3,681 s each on 16 vCPUs (AMD EPYC).", "r²SCAN relaxation of the stack in the DFT code, 10 runs (410 atoms): 461 to 967 s each on 16 vCPUs (AMD EPYC, Intel Xeon)."]}